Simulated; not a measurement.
{"formula": "Li2Cu2PoO6", "space_group": "C2/m", "property": "band gap", "method": {"name": "HSE06, without phonons or spin–orbit coupling, but for the values that name the coupling", "program": "dft", "known_error": "In our tests on nine magnetic oxides of copper, HSE06's gap was always wider than the measured one, by 1.4 eV on average."}, "notes": ["Whether the gap is direct is judged in the zone of the magnetic cell, which is twice as large as the crystal's primitive cell and folds its bands.", "That is with the moments along c, and is only an estimate, since a magnet's band edges may be other states in the two methods.", "The remaining notes are on the crystal's structure and ground state.", "Nearly all the compounds of Po from which the hull is built are copies of like elements' compounds, so a missing competing phase is likelier than usual.", "r²SCAN can choose the wrong magnetic order, or give one to a crystal that really has none."], "structure": {"cell": {"a": 5.824, "b": 8.816, "c": 5.457, "beta": 115.09}, "sites": [["Li", "4g", 0, 0.2133, 0], ["Cu", "4h", 0, 0.3379, 0.5], ["Po", "2c", 0, 0, 0.5], ["O", "4i", 0.2561, 0, 0.3229], ["O", "8j", 0.1868, 0.1775, 0.7487]], "relaxed_in": "r²SCAN", "starting_structure": "a guess, made by putting other elements into another crystal's structure, with its cell estimated from like compounds, by learned potentials and a fit to DFT's volumes"}, "values": {"band_gap_eV": 2.25, "gap_type": "indirect", "least_direct_gap_eV": 2.29, "band_gap_with_spin_orbit_eV": 2.28, "sizes_of_the_largest_moments_within_atomic_spheres_μB": {"Cu": 0.72, "O": 0.12}}, "ground_state": {"method": "r²SCAN", "program": "dft", "energy_above_hull_meV_per_atom": 86, "band_gap_eV": 0.9, "band_gap_with_spin_orbit_eV": 0.93, "magnetic_order": "antiferromagnetic"}, "notes_on_the_results": {"notes": ["The gap with spin–orbit coupling is HSE06's, plus the 0.03 eV that the coupling adds to the gap in r²SCAN on this structure.", "The coupling changes the ground state's gap by at most a third, and on average narrows its direct gaps by under a third of the least one, so the bands are taken not to be inverted by it."]}, "run_times": {"this_property": ["HSE06 single point with band energies (22 atoms, 32 k-points, bands at 3 k-points, spin-polarised): 2.0 min on 16 vCPUs (Intel Xeon)."]}}